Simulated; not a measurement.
{"material": "amorphous SiO₂/largely crystalline HfO₂ with an oxide layer of 75% Nb and 25% B", "family": "dipole layers between amorphous silica and largely crystalline hafnia", "design": {"dopant": "Nb", "codopant": "B", "share": 25}, "added_cations_1e14_per_cm2": {"B": 1.81, "Nb": 5.44}, "method": "Learned potentials made this structure. NEP89 quenched the two films, and PET-MAD relaxed them, and then, with every mass set to 25 u, melted the middle of the stack at 5000 K, held it at 3200 K for 4.5 ps, cooled it to 1400 K in 9 ps and then to 100 K, and relaxed it. r²SCAN at 500 eV (PAW, Γ point, dipole correction) then relaxed it for up to 12 steps, towards 0.12 eV/Å. Atoms tagged 0 stayed where the potentials put them, and those tagged 2 moved as one body. The undoped stacks' and crystalline oxides' values were calculated beforehand in the DFT code, with the same PAW files. A threshold shift is the vacuum step of a blank, which is the same stack with a layer of HfO₂, less this stack's.", "check_against_measurements": "This method missed its check: for six elements, differences between mean shifts were 0.32 V off, where 0.25 was allowed and predicting no change gives 0.44. That supports a large change's direction, and not its size. The other quantities are unchecked. No measured shift was compared for B. No measured shift was compared for Nb.", "limits": "There is no silicon channel, gate metal or fixed charge, and the layer was put at the interface by hand. The potentials have no explicit long-range electrostatics. PET-MAD's energies favour large dipoles more than r²SCAN's do, so it probably exaggerates differences between layers. The slab's free faces can set its gap. The melt's height is fixed by an assumed volume for each oxide, which the added thickness mostly repeats.", "note": "This is one small glass. Its step scatters from glass to glass by 0.6 to 1.2 V, depending on the layer, so only the mean of many is a prediction. A state's shares are as the DFT code divides it among the atoms, and another division would give other shares.", "zero_of_the_shifts": "The blank only adds HfO₂ to HfO₂, which should shift nothing, yet its vacuum step lies 0.26 ± 0.05 V from that of the stack with no layer, for an unknown cause. So the zero of these shifts is unsure by about that much, and those from the blank were mostly more negative than the measured ones. This layer's mean shift is negative from the blank and positive from the stack with no layer, so the calculation doesn't show which way it moves a threshold.", "threshold_shift_of_all_cells_V": {"mean": -0.247, "standard_error": 0.063, "cells": 122, "mean_from_the_stack_with_no_layer": 0.011}, "r2SCAN": {"vacuum_step_hafnia_less_silica_eV": -1.717, "slab_gap_eV": 3.552, "highest_filled_state_shares": {"Si": 0.0, "O": 0.95, "Hf": 0.04, "B": 0.0, "Nb": 0.0}, "lowest_empty_state_shares": {"Si": 0.0, "O": 0.31, "Hf": 0.06, "B": 0.0, "Nb": 0.63}, "threshold_shift_V": -0.588, "largest_force_left_eV_per_angstrom": 0.086, "dopants": {"B": {"effective_coordination_number": 3.0, "oxygen_bond_angstrom": 1.367, "share_of_its_oxygens_on_Si": 0.4, "share_of_its_oxygens_on_Hf": 0.0}, "Nb": {"effective_coordination_number": 4.53, "oxygen_bond_angstrom": 1.916, "share_of_its_oxygens_on_Si": 0.39, "share_of_its_oxygens_on_Hf": 0.58}}, "Si_O_Si_bridges": 40, "oxygens_on_one_Si": 16, "O_O_bonds": 0}, "structure_from_the_learned_potentials": {"cell_angstrom": [10.5, 10.5, 30.0], "elements": "Si O Si Si Si O O Si O O Si O O O O O Si O Si O O O O Si O Si Si O O O O Si O O O Si Si Si O O O Si Si Si Si O Si O O O O O O Si O O Si O O O O O O O O O Si O O Si O O Hf Hf O O O O Hf O Hf O O O O O O O Hf O O O O Hf Hf O O O Hf Hf O O Hf Hf O O O Hf O O O O O O O Hf Hf O Hf O O O O O O O O Hf O Hf O Hf Hf O O Hf O Hf O Hf O Hf Hf O O B Nb O O Nb O O Nb Nb O Nb O O B O O O O Nb O O O O O O", "tags": "00010100000110000111010101100011010000111011011010101100001101001110101121222121112211121121222212212221221122112221221111221112121121122122111111111111111111111111111111", "positions_angstrom": [[4.517, 4.554, 6.415], [3.075, 4.313, 7.108], [4.161, 9.939, 6.432], [9.947, 7.232, 11.817], [8.043, 7.101, 6.498], [4.495, 0.578, 10.373], [4.951, 3.144, 5.759], [3.866, 0.668, 8.913], [1.1, 3.578, 8.775], [8.564, 9.489, 8.864], [5.426, 1.963, 6.776], [8.423, 1.542, 13.012], [0.621, 1.667, 12.363], [9.339, 2.092, 8.503], [1.422, 2.11, 6.668], [8.844, 5.83, 5.901], [1.598, 0.598, 7.248], [6.978, 10.087, 10.912], [5.391, 10.01, 11.197], [0.86, 6.826, 11.109], [9.036, 8.365, 6.56], [3.379, 6.427, 10.629], [6.899, 2.22, 7.341], [6.575, 5.352, 18.105], [2.257, 0.732, 8.727], [4.87, 6.949, 10.969], [8.485, 9.707, 10.446], [7.51, 6.721, 7.995], [4.508, 1.939, 8.13], [8.569, 0.456, 6.606], [2.527, 6.296, 13.106], [2.15, 5.954, 11.556], [5.689, 4.797, 7.522], [10.275, 7.564, 13.37], [2.621, 10.382, 6.213], [6.006, 6.187, 8.294], [9.541, 4.578, 6.617], [8.461, 1.982, 7.122], [5.209, 6.703, 12.563], [5.828, 6.188, 9.904], [9.08, 8.386, 11.137], [9.264, 9.726, 7.396], [5.029, 3.521, 14.621], [10.218, 8.812, 14.402], [1.624, 3.633, 7.222], [9.463, 0.387, 10.942], [9.749, 0.813, 12.468], [5.227, 0.574, 5.961], [4.286, 2.72, 15.816], [0.638, 4.596, 6.358], [2.042, 4.326, 11.486], [5.017, 7.252, 7.573], [9.88, 10.095, 13.503], [7.776, 2.807, 13.735], [9.304, 4.631, 8.25], [4.519, 5.859, 5.424], [5.155, 7.275, 5.947], [0.322, 10.137, 7.441], [9.0, 5.958, 11.641], [6.206, 2.572, 14.053], [6.736, 7.377, 5.563], [9.547, 5.617, 18.425], [4.384, 8.617, 5.526], [4.37, 9.854, 8.072], [4.918, 8.538, 10.771], [9.68, 3.582, 10.695], [9.284, 4.436, 12.023], [8.979, 3.137, 6.1], [8.664, 3.163, 15.06], [10.008, 3.449, 9.135], [5.028, 10.342, 12.747], [7.864, 3.995, 12.654], [3.666, 2.938, 23.056], [1.917, 6.448, 20.482], [8.909, 1.527, 22.57], [3.668, 1.566, 24.53], [1.918, 4.056, 22.754], [3.688, 5.327, 20.677], [0.167, 2.942, 23.051], [10.385, 3.323, 16.989], [5.429, 1.415, 20.432], [5.44, 7.983, 18.992], [5.414, 1.528, 22.57], [3.664, 6.826, 24.501], [5.448, 10.476, 18.893], [0.197, 5.32, 20.59], [1.548, 5.504, 15.866], [1.921, 9.313, 22.742], [5.362, 6.612, 20.418], [8.684, 10.484, 19.036], [7.166, 4.386, 24.574], [0.161, 2.689, 20.853], [3.663, 4.384, 24.576], [0.169, 8.196, 23.022], [5.414, 5.534, 24.14], [8.914, 4.053, 22.759], [8.988, 2.744, 18.935], [3.672, 9.622, 24.56], [8.919, 0.272, 24.148], [10.4, 9.4, 19.049], [5.414, 4.054, 22.764], [0.168, 4.386, 24.569], [7.169, 8.193, 23.026], [2.302, 6.845, 17.086], [0.165, 6.826, 24.494], [5.412, 6.781, 22.548], [7.106, 2.625, 20.935], [9.017, 6.553, 20.259], [5.423, 9.311, 22.745], [1.918, 6.786, 22.544], [3.764, 7.964, 20.957], [3.753, 6.998, 15.54], [7.163, 1.568, 24.531], [0.17, 9.624, 24.56], [0.168, 1.567, 24.521], [8.782, 1.432, 20.501], [3.67, 8.194, 23.024], [7.163, 6.826, 24.502], [0.208, 4.261, 15.227], [2.066, 5.154, 18.608], [7.202, 6.566, 17.207], [2.633, 1.224, 16.518], [8.91, 6.782, 22.544], [7.173, 9.623, 24.565], [7.049, 0.126, 20.883], [3.646, 0.232, 20.664], [2.002, 2.701, 19.022], [1.918, 5.534, 24.132], [4.964, 5.374, 18.497], [7.163, 2.94, 23.057], [0.098, 0.182, 20.63], [7.053, 9.302, 19.41], [8.916, 5.534, 24.135], [0.491, 7.771, 17.394], [7.132, 5.589, 19.677], [5.421, 0.272, 24.149], [1.922, 1.53, 22.568], [0.232, 3.906, 19.026], [8.918, 9.311, 22.743], [1.922, 0.272, 24.146], [8.746, 8.033, 18.822], [1.842, 1.227, 20.469], [3.754, 9.238, 19.23], [3.655, 2.758, 20.947], [10.461, 4.254, 13.133], [4.143, 0.701, 13.328], [4.174, 6.062, 14.049], [3.872, 4.048, 13.557], [2.488, 7.565, 18.996], [9.083, 6.99, 16.89], [5.526, 4.998, 15.031], [7.184, 7.835, 20.91], [1.732, 10.082, 16.63], [1.987, 2.907, 12.789], [1.9, 10.222, 18.902], [8.368, 2.734, 17.042], [9.15, 8.436, 15.58], [3.383, 1.608, 12.628], [3.635, 1.539, 15.655], [0.059, 10.445, 17.253], [4.954, 2.708, 18.839], [0.176, 7.89, 20.667], [1.657, 2.939, 14.568], [3.624, 3.858, 19.309], [3.971, 0.621, 14.688], [7.678, 1.186, 16.816], [1.194, 9.18, 15.033], [3.144, 8.915, 17.12], [6.967, 3.962, 17.4], [9.347, 5.735, 15.646]]}, "structure_after_r2SCAN": {"cell_angstrom": [10.5, 10.5, 30.0], "elements": "Si O Si Si Si O O Si O O Si O O O O O Si O Si O O O O Si O Si Si O O O O Si O O O Si Si Si O O O Si Si Si Si O Si O O O O O O Si O O Si O O O O O O O O O Si O O Si O O Hf Hf O O O O Hf O Hf O O O O O O O Hf O O O O Hf Hf O O O Hf Hf O O Hf Hf O O O Hf O O O O O O O Hf Hf O Hf O O O O O O O O Hf O Hf O Hf Hf O O Hf O Hf O Hf O Hf Hf O O B Nb O O Nb O O Nb Nb O Nb O O B O O O O Nb O O O O O O", "tags": "00010100000110000111010101100011010000111011011010101100001101001110101121222121112211121121222212212221221122112221221111221112121121122122111111111111111111111111111111", "positions_angstrom": [[4.517, 4.554, 6.415], [3.075, 4.313, 7.108], [4.161, 9.939, 6.432], [9.908, 7.023, 11.823], [8.043, 7.101, 6.498], [4.517, 0.495, 10.365], [4.951, 3.144, 5.759], [3.866, 0.668, 8.913], [1.1, 3.578, 8.775], [8.564, 9.489, 8.864], [5.426, 1.963, 6.776], [8.307, 1.25, 13.186], [0.476, 1.5, 12.432], [9.339, 2.092, 8.503], [1.422, 2.11, 6.668], [8.844, 5.83, 5.901], [1.598, 0.598, 7.248], [6.882, 9.714, 10.899], [5.292, 9.823, 11.183], [0.766, 6.476, 11.101], [9.036, 8.365, 6.56], [3.31, 6.153, 10.621], [6.899, 2.22, 7.341], [6.475, 5.152, 18.153], [2.257, 0.732, 8.727], [4.749, 6.805, 10.973], [8.43, 9.506, 10.453], [7.51, 6.721, 7.995], [4.508, 1.939, 8.13], [8.569, 0.456, 6.606], [2.443, 6.04, 13.103], [2.091, 5.663, 11.557], [5.689, 4.797, 7.522], [10.295, 7.387, 13.354], [2.621, 10.382, 6.213], [6.006, 6.187, 8.294], [9.541, 4.578, 6.617], [8.461, 1.982, 7.122], [5.106, 6.527, 12.556], [5.792, 6.172, 9.9], [9.134, 8.184, 11.048], [9.264, 9.726, 7.396], [4.94, 3.341, 14.686], [10.206, 8.58, 14.44], [1.624, 3.633, 7.222], [9.304, 0.219, 11.043], [9.637, 0.595, 12.566], [5.227, 0.574, 5.961], [4.212, 2.524, 15.884], [0.638, 4.596, 6.358], [2.012, 4.034, 11.499], [5.017, 7.252, 7.573], [9.882, 9.884, 13.577], [7.702, 2.59, 13.8], [9.304, 4.631, 8.25], [4.519, 5.859, 5.424], [5.155, 7.275, 5.947], [0.322, 10.137, 7.441], [8.872, 5.807, 11.803], [6.13, 2.41, 14.122], [6.736, 7.377, 5.563], [9.455, 5.414, 18.483], [4.384, 8.617, 5.526], [4.37, 9.854, 8.072], [4.642, 8.404, 10.798], [9.68, 3.548, 10.696], [9.234, 4.274, 12.077], [8.979, 3.137, 6.1], [8.591, 2.991, 15.113], [10.008, 3.449, 9.135], [4.991, 10.17, 12.744], [7.839, 3.703, 12.65], [3.564, 2.719, 23.121], [1.803, 6.239, 20.544], [8.808, 1.308, 22.635], [3.566, 1.347, 24.595], [1.817, 3.837, 22.818], [3.589, 5.108, 20.741], [0.066, 2.722, 23.116], [10.315, 3.121, 17.052], [5.327, 1.208, 20.494], [5.351, 7.776, 19.064], [5.313, 1.308, 22.635], [3.562, 6.606, 24.566], [5.356, 10.275, 18.966], [0.089, 5.102, 20.655], [1.489, 5.265, 15.94], [1.819, 9.094, 22.807], [5.258, 6.407, 20.482], [8.583, 10.287, 19.097], [7.065, 4.167, 24.639], [0.067, 2.47, 20.919], [3.561, 4.164, 24.641], [0.068, 7.977, 23.087], [5.313, 5.315, 24.205], [8.813, 3.834, 22.824], [8.904, 2.535, 18.992], [3.571, 9.403, 24.625], [8.818, 0.052, 24.213], [10.294, 9.198, 19.102], [5.313, 3.835, 22.829], [0.067, 4.167, 24.634], [7.068, 7.973, 23.091], [2.237, 6.63, 17.135], [0.064, 6.607, 24.559], [5.31, 6.562, 22.613], [7.007, 2.424, 20.992], [8.917, 6.338, 20.306], [5.322, 9.091, 22.81], [1.817, 6.566, 22.609], [3.665, 7.753, 21.022], [3.626, 6.822, 15.521], [7.062, 1.349, 24.596], [0.069, 9.404, 24.625], [0.067, 1.348, 24.586], [8.685, 1.229, 20.558], [3.569, 7.974, 23.088], [7.062, 6.607, 24.567], [0.158, 4.035, 15.28], [1.962, 4.93, 18.672], [7.118, 6.358, 17.256], [2.58, 0.977, 16.53], [8.809, 6.563, 22.61], [7.071, 9.404, 24.63], [6.954, -0.081, 20.951], [3.542, 0.024, 20.722], [1.912, 2.48, 19.088], [1.816, 5.315, 24.198], [4.861, 5.182, 18.544], [7.062, 2.721, 23.122], [-0.0, -0.034, 20.686], [6.958, 9.102, 19.479], [8.814, 5.315, 24.2], [0.42, 7.53, 17.457], [7.033, 5.392, 19.724], [5.32, 0.053, 24.214], [1.821, 1.31, 22.633], [0.142, 3.693, 19.083], [8.817, 9.092, 22.808], [1.82, 0.053, 24.211], [8.653, 7.827, 18.87], [1.743, 1.009, 20.534], [3.665, 9.024, 19.293], [3.555, 2.549, 21.015], [10.417, 4.092, 13.183], [4.096, 0.487, 13.363], [4.088, 5.87, 14.057], [3.786, 3.828, 13.61], [2.431, 7.324, 19.056], [9.004, 6.781, 16.938], [5.414, 4.824, 15.092], [7.09, 7.623, 20.972], [1.662, 9.853, 16.711], [1.907, 2.667, 12.844], [1.802, 9.994, 18.956], [8.294, 2.551, 17.092], [9.119, 8.191, 15.594], [3.26, 1.341, 12.673], [3.6, 1.326, 15.695], [-0.029, 10.214, 17.3], [4.851, 2.511, 18.905], [0.09, 7.671, 20.71], [1.59, 2.704, 14.629], [3.522, 3.654, 19.375], [3.993, 0.435, 14.727], [7.626, 1.0, 16.852], [1.169, 8.914, 15.116], [3.091, 8.702, 17.197], [6.87, 3.753, 17.466], [9.296, 5.512, 15.721]]}, "run_times": ["melt and quench of 2 cells with the learned potential PET-MAD, 64 runs (170 atoms): 2,084 to 5,626 s each on 4 vCPUs (AMD EPYC, Intel Xeon).", "r²SCAN relaxation, 126 runs (170 atoms): 123 to 1,141 s each on 16 vCPUs (AMD EPYC, Intel Xeon).", "HSE06 single point, 4 runs (170 atoms): 560 to 1,243 s each on 16 vCPUs (Intel Xeon)."]}